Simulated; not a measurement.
{"formula": "CuSbSe2", "space_group": "Pnma", "property": "self-trapping of a carrier as a small polaron", "of": {"carrier": "hole"}, "method": {"name": "r²SCAN+rVV10 supercell at one k-point, searched from several distortions in PBEsol, with the carrier's self-interaction avoided by taking its energy from an orbital of the distorted, neutral cell and its forces from a run with a twentieth of it", "program": "VASP 6.6.1, with our DFT code for the permittivities", "known_error": "In 34 cases in oxides and halides, of which only three were free holes, it agreed with measurement on whether a carrier traps itself."}, "notes": ["A starting distortion around a single atom was calculated for Se, Cu and Sb.", "The values leave out spin–orbit coupling.", "The remaining notes are on the crystal's structure and ground state.", "r²SCAN+rVV10 puts Cu's and Ag's filled d levels too high, so such a compound's gap is typically 0.6 to 1.1 eV too narrow, and can close."], "values": {"trapping_energy_eV": 0.0}, "structure": {"cell": {"a": 6.347, "b": 3.969, "c": 14.923}, "sites": [["Cu", "4c", 0.2462, 0.25, 0.1716], ["Sb", "4c", 0.2749, 0.25, 0.9404], ["Se", "4c", 0.1213, 0.25, 0.3236], ["Se", "4c", 0.3756, 0.25, 0.5972]], "relaxed_in": "r²SCAN+rVV10", "starting_structure": "a calculated one from the Materials Project"}, "ground_state": {"method": "r²SCAN+rVV10", "program": "our DFT code", "energy_above_hull_meV_per_atom": 0, "magnetic_order": "none"}, "notes_on_the_results": {"notes": ["The supercell has 64 atoms, and its images lie 10.2 Å apart. In that cell, at one mean-value k-point, away from Γ, VASP relaxed six starting distortions with PBEsol, in which none bound the hole, and then the likeliest of them with r²SCAN+rVV10. In r²SCAN+rVV10, at that k-point, the undistorted cell's highest filled orbital is 48% on Cu, 45% on Se and 7% on Sb, counting only what lies within spheres about the atoms.", "No self-trapped hole was found. From the likeliest starting structure it spread too far to count as localised in both functionals, even when the forces that it exerts on the atoms were artificially increased. So the trapping energy is given as 0. A large polaron, wider than the cell, isn't ruled out."]}, "run_times": {"this_property": ["Our DFT code, r²SCAN single point, 2 runs (16 atoms): 11 s (24 k-points) and 31 s (112 k-points) on 4 vCPUs (AMD EPYC).", "Our DFT code, r²SCAN single point with band energies, 3 runs (16 atoms, 72 k-points): from 9 s (bands at 32 k-points) to 17 s (bands at 95 k-points) on 16 vCPUs (AMD EPYC), summing to 36 s.", "Our DFT code, r²SCAN single point with band energies (16 atoms, 72 k-points, bands at 6 k-points): 22 s on 4 vCPUs (AMD EPYC).", "Our DFT code, r²SCAN DFPT Γ-point phonons, permittivity and Born charges with their ground state (16 atoms, 72 k-points, 200-point k-mesh for the density and further k-points of its own for the field's response): 6.0 min on 16 vCPUs (AMD EPYC)."]}}